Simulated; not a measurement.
{"formula": "BaGeO3", "space_group": "P2_12_12_1", "property": "point defect", "of": {"defect": "La on Ba's site"}, "method": {"name": "HSE06 supercell at one k-point, with the atoms held where r²SCAN left them after a search in PBEsol, and corrected for its size", "program": "VASP 6.6.1, with our DFT code for the band gap and the permittivities, and pydefect 0.10.1 for the correction", "known_error": "Twenty donors' levels were 0.13 eV from measured ones on average, but the eight deeper than 0.1 eV were 0.3 off and the worst 1.2."}, "notes": ["Charges from +1 to −1 were calculated, in a supercell of 80 atoms whose images lie 10.9 Å apart. There, at one mean-value k-point, away from Γ, VASP relaxed nine defect structures with PBEsol, and then, with r²SCAN, the best at each charge that the defect held. A relaxation stops, often at its first step in the second functional, once it is predicted to gain under 4 meV more in the first or 8 meV in the second, and that gain is counted. One that runs out of steps may have up to 50 meV left. The size correction (after Kumagai and Oba) uses a static permittivity of 10.2 to 11.7 by axis.", "This La has its usual valence at a charge of +1, so at −1 the last electrons may be trapped on the host's atoms beside it. Only the nearest neighbours are listed, so longer bonds may be left out.", "The remaining notes are on the crystal's structure and ground state.", "A real form can lie above another if it is made at high pressure or temperature. DFT can also misrank two forms, as r²SCAN puts rutile above anatase, and hcp Co above bcc.", "The gap in r²SCAN is typically 20 to 30% too narrow, by our tests."], "caution": "Some of these results are doubtful; see the notes after them.", "structure": {"cell": {"a": 4.625, "b": 5.735, "c": 12.875}, "sites": [["Ba", "4a", 0.2237, 0.1828, 0.3606], ["Ge", "4a", 0.1742, 0.8074, 0.5762], ["O", "4a", 0.2099, 0.2865, 0.9492], ["O", "4a", 0.2368, 0.1026, 0.5884], ["O", "4a", 0.2443, 0.6156, 0.6757]], "relaxed_in": "r²SCAN", "starting_structure": "a calculated one from the Materials Project"}, "values": {"host_band_gap_eV": 5.49, "stable_charges": null, "transition_levels": [{"charges": "+1/-1", "above_valence_band_eV": null, "below_conduction_band_eV": null}]}, "ground_state": {"method": "r²SCAN", "program": "our DFT code", "energy_above_hull_meV_per_atom": 15, "magnetic_order": "none"}, "notes_on_the_results": {"notes": ["VASP then ran HSE06 on three of the defect's structures and on the perfect cell, with the atoms held. Those are the states that were stable in r²SCAN or might become so, and the hybrid hasn't tested any other charge. The valence-band top is the perfect cell's highest level, moved by r²SCAN's step from its k-point to the true top, and the gap of 5.5 eV is HSE06's by our DFT code.", "As the Fermi level rises through the gap, the defect's charge seems to go from +1 to −1. (+1/−1) isn't settled: at a charge of 0, the study in r²SCAN, with self-interaction taken out, traps its electron, and the hybrid binds it less than that study does, and by under 0.6 eV if at all, on a structure from that study. Whatever that state's energy, the charges +1 and −1 cross 4.53 eV above the valence-band top and 0.96 eV below the conduction-band bottom, so the donor level is at least that deep. The charge of −1 may not be stable at all, since the state at a charge of 0 may lie lower.", "Counting from the valence-band top, the study from r²SCAN's energies, in the same gap, has (+1/0) at 4.31 eV; (0/−1) unsettled at 4.53 eV. That study's energy at a charge of 0 isn't plain r²SCAN's, whose self-interaction tends to spread a carrier. The trapped electron's energy is taken from its orbital, as calculated in the same structure without that carrier. Not all of that study's levels are settled.", "At a charge of +1, it has 7 O at 2.38 to 2.83 Å, where Ba had 7 O at 2.65 to 2.99 Å. At a charge of −1, it has 7 O at 2.07 to 2.97 Å, where Ba had 7 O at 2.65 to 2.99 Å, and one O atom has moved 1.3 Å towards the defect's site.", "With self-interaction taken out, the study in r²SCAN traps an electron 1.18 eV from the conduction-band bottom, at a charge of 0. Methods can differ by half an eV or more on such a carrier, even on one structure.", "Where La has a partly filled d or f shell, its levels are less sure, since its structures and spins are r²SCAN's, and a hybrid too can misplace such a shell. At a charge of −1 the extra electrons spread widely from each of the search's usual starting structures that settled in PBEsol, whose conduction band lies too low. So four distorted starting structures were relaxed again at a k-point where that band lies 0.68 eV higher. The lowest structure that kept those electrons localised was relaxed in r²SCAN at the usual k-point, and kept them there too.", "These further numbers aren't settled. A state at a charge of 0 isn't counted, since a carrier is bound less than in r²SCAN with its self-interaction taken out. If it is counted, then by HSE06's own states, at +1, 0 and −1, the metastable (+1/0) lies 0.44 eV below the conduction-band bottom.", "HSE06 often makes so wide a gap too narrow, by a few tenths of an eV or, in the widest, by over 2 eV, so levels may lie further from one edge or both than is given, and one just inside the true gap may be missed.", "The remaining notes are on the crystal's structure and ground state.", "The crystal lies 15 meV per atom above another structure of this formula, one from OQMD in space group C2/c."]}, "run_times": {"this_property": ["Our DFT code, r²SCAN single point (20 atoms, 24 k-points): 19 s on 4 vCPUs (Intel Xeon 6975P-C).", "Our DFT code, HSE06 single point with band energies (20 atoms, 18 k-points, bands at 2 k-points): 2.7 min on 16 vCPUs (Intel Xeon).", "Our DFT code, r²SCAN single point with band energies (20 atoms, 64 k-points, bands at 4 k-points): 25 s on 4 vCPUs (Intel Xeon 6975P-C).", "Our DFT code, r²SCAN DFPT Γ-point phonons, permittivity and Born charges with their ground state (20 atoms, 24 k-points, further k-points of its own for the field's response): 7.3 min on 4 vCPUs (Intel Xeon Platinum 8259CL).", "pydefect, finite-size charge corrections, 19 runs: 2 to 3 s each on 4 vCPUs, summing to 46 s.", "Its runs, timed or not, include those on the perfect crystal, and the semilocal search for the defect's structures."]}}